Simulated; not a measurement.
{"series": "Guests put into the same voids of amorphous W₃₆Si₁₄N₅₀, in which only the guest changes", "guest": "Y", "host": "amorphous W₃₆Si₁₄N₅₀", "what": "One extra Y atom, put in turn into each cell's roomiest void and the roomiest that lies 4.5 Å or more from that, and the lowest way that was found out of the place in which it comes to rest. That can be the site of a host atom, which it has pushed away. These are single hops, often uphill or with neighbours moving too, and not a path across the film.", "method": "Plane-wave PAW DFT in our DFT code, in neutral cells at the host's own lattice, with a Gaussian smearing of 0.1 eV and no vibrational terms. r²SCAN relaxed the atoms to about 0.025 eV/Å, and ran climbing-image elastic bands to 0.06, at the one k-point (¼, ¼, ¼) and without the program's default test that a top has only one unstable direction. Its energies are single points with a search for lower electronic states, on a shifted 2×2×2 mesh, with a smooth cutoff centred on 510 eV, and are extrapolated to no smearing. PBEsol and RPBE have the same structures, scaled to the host's volume in that functional, with no relaxation or search of their own, so a very low barrier can come out negative. They start from r²SCAN's state, or for a foreign guest from V to Ni afresh, with a moment on it.", "search": "The learned potential PET-MAD-S 1.6 let the guest fall, up to six times, to any lower state that it found within 2 Å or behind a barrier under 0.3 eV. It then pulled it in up to 16 directions until it rested in a well 2 Å or more away, and relaxed up to six of those paths. r²SCAN ran up to four of the lowest. From r²SCAN's start, another learned potential then made bands to up to 32 points around the guest, and r²SCAN ran up to three of the lowest. Where r²SCAN met a lower start, both searches proposed again from there, for up to six rounds in all. r²SCAN's lowest band from the last start that moves the guest 1.8 Å or more is given, with any that ends in a well preferred.", "definitions": "The solution energy is the cell's with the guest, less the host's and that of an atom of the guest's element. Where the host relaxed to a lower state once the guest was taken out, that state is the reference (host_settled_by_eV). The barrier is the path's top over its start, and the top over the element is the sum of those two. Any settling of the glass along the path counts in its top and end. Where the guest's resting place includes the chief moves of a still lower state, which the same cell reached once a guest was taken out in another run, that one is the reference (host_settled_in_another_run_by_eV). An element's reference is its crystal, relaxed in each functional: hexagonal close-packed Y (μB an atom: 0.7 in r²SCAN, though the real metal is no magnet). A rate is (kT/h) exp(−barrier/kT), with that prefactor assumed, for a guest that is already at the start. It ignores the hop back, and so is no rate of diffusion. Neighbours lie within 0.45 Å of the sum of the two covalent radii. Charges and volumes are Bader's, and are null where the program warned of unstable basins at or beside the guest, and for Be, whose charges proved erratic. Moments are Hirshfeld's, and in a host that is otherwise no magnet a small one on the cell alone may be an artefact. atoms_near lists those within 3.6 Å of the guest, by their x, y and z from it in Å. band is at the one k-point, and gives each image's distance of the guest from its start in Å, and its energy in eV. Of the other bands, an unfinished one was usually stopped as too high, so its top is no saddle, and one to no well ends under 0.05 eV below its top. band's_warnings are the program's own codes. estimated_change_at_a_relaxed_volume_eV comes from the pressures and the bulk modulus, and isn't included in any value.", "lab_check": "This missed its check. It rests on three loose measurements of Cu's activation energy, with a mark of 25% on average. The last probably includes the energy of solution, and our mean top over the element is 58% under it. We found no value that we could use for amorphous Ta–N, Ta–Si–N, Ti–Si–N, W–N or a carbide. In 32 scored cases in metallic glasses the same barrier was on average 53% off, and too low in all. So these single hops' barriers and rates shouldn't be taken for those of long-range diffusion. No solution energy was checked.", "known_errors": "Sites differ, so in nitrides and carbides a case's mean solution energy has a standard error of about 0.24 eV (34% of its typical size), and its mean barrier one of 0.23 eV (18%). In other hosts those are 0.16 eV (26%) and 0.18 eV (16%). A missed path leaves a barrier too high, and a missed site leaves a solution energy too high and usually its barrier too low. A settling of the glass that no run exposed counts as binding, and leaves a solution energy too low. The later rounds of the search lowered the first round's top by over 0.1 eV in 161 of 791 voids. In 5% of hops the motion across the top is chiefly the host's, so the barrier of the guest's own step may differ. In 15 cases, a search twice as hard from another seed moved 90 solution energies by a mean of 0.24 eV (31% of their mean size): 22 down and 14 up by over 0.1 eV, and at worst by 2.0. It moved 88 barriers by a mean of 0.29 eV (22% of their mean size): 22 down and 24 up by over 0.1 eV, and at worst by 2.5. It moved those 15 cases' mean barriers by a mean of 0.16 eV (12% of their mean size). Going from the one k-point to the mesh moved 1309 barriers of voids and vacancies by a mean of 0.05 eV (5% of their mean size), and a 3×3×3 mesh then moved 16 voids' barriers by a mean of 0.02 eV (1% of their mean size). VASP's r²SCAN, on the same structures, differed from 23 barriers by a mean of 0.005 eV (0.5% of their mean size). The test of a top's order left 13 voids' barriers unchanged, 12 of them in metallic glasses. Three more, in trial cells of nitrides, gave no comparison, as the repeat found a lower start. No larger cell was tried.", "the_host": {"cells": "3 periodic cells with no surface, chosen from four or five for a low energy and no strong Bragg peak, though so small a cell can be partly ordered or demixed. Learned potentials quenched them from the melt (NEP89, under 1 GPa, at about 100 K/ps; PET-MAD-S 1.6 at about 200 K/ps), with springs to keep hot anions from pairing. The learned PET-MAD-S 1.6 annealed each briefly and kept whichever of 410 or more local disturbances, swaps of unlike atoms among them, lowered it, and r²SCAN relaxed it to about zero stress. Such a glass can still settle further, and a deposited film can be more porous, less pure or crystalline.", "atoms_in_a_cell": {"N": 56, "Si": 16, "W": 40}, "in_r²SCAN_without_spin": {"density_g_cm3": 10.64, "one_cell's_rough_bulk_modulus_GPa": 210, "states_at_the_Fermi_level_per_eV_and_atom": 0.23}}, "over_the_voids": {"solution_energy_eV": {"count": 6, "mean": {"r²SCAN": -2.99, "PBEsol": -3.02, "RPBE": -2.29}, "r²SCAN's_range": [-4.48, -1.51], "r²SCAN's_standard_error": 0.39, "methods'_agreement_beyond_0.05_eV": {"on_each_member's_sign": {"agree": 6, "disagree": 0}, "on_each_pair's_order": {"agree": 11, "disagree": 3, "too_close_to_tell": 1}}}, "barrier_eV": {"count": 6, "mean": {"r²SCAN": 1.83, "PBEsol": 1.77, "RPBE": 1.56}, "r²SCAN's_range": [0.47, 3.41], "r²SCAN's_standard_error": 0.5, "methods'_agreement_beyond_0.05_eV": {"on_each_member's_sign": {"agree": 6, "disagree": 0}, "on_each_pair's_order": {"agree": 15, "disagree": 0}}}, "top_over_the_element_eV": {"count": 6, "mean": {"r²SCAN": -1.16, "PBEsol": -1.25, "RPBE": -0.73}, "r²SCAN's_range": [-2.58, -0.07], "r²SCAN's_standard_error": 0.43, "methods'_agreement_beyond_0.05_eV": {"on_each_member's_sign": {"agree": 5, "disagree": 1}, "on_each_pair's_order": {"agree": 12, "disagree": 2, "too_close_to_tell": 1}}}}, "voids": [{"cell": 1, "solution_energy_eV": {"r²SCAN": -3.05, "PBEsol": -2.72, "RPBE": -2.24}, "barrier_eV": {"r²SCAN": 0.47, "PBEsol": 0.46, "RPBE": 0.46}, "top_over_the_element_eV": {"r²SCAN": -2.58, "PBEsol": -2.27, "RPBE": -1.79}, "end_over_start_eV": {"r²SCAN": -0.89, "PBEsol": -0.98, "RPBE": -0.9}, "log10_of_the_hop's_rate_per_s": {"100 °C": {"r²SCAN": 6.5, "PBEsol": 6.7, "RPBE": 6.7, "spread": 0.2}, "400 °C": {"r²SCAN": 9.6, "PBEsol": 9.7, "RPBE": 9.7, "spread": 0.1}}, "in_r²SCAN": {"start's_distance_from_the_void_Å": 0.8, "at_the_start": {"neighbours": {"N": {"count": 5, "shortest_Å": 2.21, "mean_Å": 2.43}, "Si": {"count": 2, "shortest_Å": 3.05, "mean_Å": 3.23}, "W": {"count": 6, "shortest_Å": 3.27, "mean_Å": 3.54}}, "charge_e": 2.11, "volume_Å³": 14.8, "moment_μB": 0.0, "cell's_moment_μB": 0.2, "atoms_near": "N -0.89 1.89 0.74; N -0.54 1.06 -1.88; N -1.14 -1.93 -0.73; N 2.42 -0.21 0.89; N 1.56 -1.77 -1.41; Si -0.03 -2.34 -1.95; W -1.16 2.80 -1.21; N 0.93 0.66 3.10; N -1.61 0.28 2.88; W 2.76 -1.83 0.08; N 2.35 0.87 -2.29; Si 1.83 -0.71 -2.80; N 2.44 2.37 0.43; N 0.09 -2.00 2.80; W 0.64 3.35 0.71; N 0.11 -1.20 -3.28; W -0.62 2.15 2.76; Si -0.23 -0.51 3.55"}, "host_atoms_displaced_over_1_Å_at_the_start": {"N": 1}, "rise_in_the_cell's_pressure_on_insertion_GPa": 0.67, "estimated_change_at_a_relaxed_volume_eV": {"solution_energy": -0.01, "barrier": 0.0}, "at_the_top": {"neighbours": {"N": {"count": 4, "shortest_Å": 2.18, "mean_Å": 2.34}, "Si": {"count": 2, "shortest_Å": 3.26, "mean_Å": 3.32}, "W": {"count": 5, "shortest_Å": 3.28, "mean_Å": 3.58}}, "charge_e": 2.16, "volume_Å³": 15.6, "moment_μB": 0.0, "cell's_moment_μB": 0.2, "atoms_near": "N 0.09 2.13 0.50; N -0.34 -1.92 -1.11; N 0.29 1.07 -2.01; N -0.66 0.41 2.54; Si 0.91 -2.21 -2.22; W -0.20 2.94 -1.45; N 1.03 -1.85 2.51; N -1.69 -2.43 1.51; Si 0.72 -0.37 3.28; N -2.26 2.20 -1.29; N 2.48 -1.64 -1.67; W 0.34 2.31 2.51; N 3.43 -0.04 0.69; N 1.87 0.81 2.84; W -1.64 -3.08 -0.35; N -3.56 -0.07 0.29"}, "moving_most_across_the_top": "the guest", "at_the_end": {"neighbours": {"N": {"count": 5, "shortest_Å": 2.27, "mean_Å": 2.36}, "Si": {"count": 2, "shortest_Å": 3.33, "mean_Å": 3.36}, "W": {"count": 8, "shortest_Å": 3.05, "mean_Å": 3.53}}, "charge_e": 2.08, "volume_Å³": 14.5, "moment_μB": 0.0, "cell's_moment_μB": 0.4}, "jump_Å": 2.11, "neighbours_left_behind": 8, "other_atoms_that_moved_over_1_Å": [], "band": [[0.0, 0.0], [0.5, 0.19], [1.0, 0.49], [1.4, 0.12], [1.9, -0.53], [2.0, -0.69], [2.1, -0.87]], "other_bands'_tops_eV": ["0.49", "2.52 (unfinished)", "6.16 (unfinished)"], "moved_with_spin": false, "rise_in_the_cell's_pressure_from_start_to_top_GPa": 0.03}}, {"cell": 1, "doubts": ["Some of these results are doubtful; see the notes after them."], "solution_energy_eV": {"r²SCAN": -1.51, "PBEsol": -1.73, "RPBE": -1.01}, "barrier_eV": {"r²SCAN": 1.39, "PBEsol": 1.33, "RPBE": 1.14}, "top_over_the_element_eV": {"r²SCAN": -0.12, "PBEsol": -0.4, "RPBE": 0.13}, "end_over_start_eV": {"r²SCAN": 0.05, "PBEsol": 0.12, "RPBE": 0.07}, "log10_of_the_hop's_rate_per_s": {"100 °C": {"r²SCAN": -5.9, "PBEsol": -5.1, "RPBE": -2.5, "spread": 3.4}, "400 °C": {"r²SCAN": 2.7, "PBEsol": 3.2, "RPBE": 4.6, "spread": 1.9}}, "in_r²SCAN": {"start's_distance_from_the_void_Å": 0.5, "at_the_start": {"neighbours": {"N": {"count": 6, "shortest_Å": 2.2, "mean_Å": 2.4}, "Si": {"count": 7, "shortest_Å": 2.96, "mean_Å": 3.25}, "W": {"count": 3, "shortest_Å": 2.9, "mean_Å": 3.15}}, "charge_e": 2.0, "volume_Å³": 12.7, "moment_μB": 0.0, "atoms_near": "N 1.83 0.17 -1.21; N -1.13 -1.93 -0.47; N 0.95 1.31 1.69; N -1.98 1.28 0.55; N 1.16 -1.68 1.58; N -0.58 1.74 -1.85; W -1.03 1.51 2.25; Si 1.44 -0.96 -2.41; Si -1.76 2.40 -0.84; N 1.44 -2.36 -1.40; W 2.80 -1.35 0.21; Si -1.90 -2.43 1.06; Si -2.46 -1.52 -1.58; Si 2.56 1.83 1.06; Si 0.04 -3.23 -0.92; Si -1.02 0.79 -3.19; W 0.79 -0.31 3.34; Si 2.46 1.61 -1.94; N 0.15 -0.53 -3.50; N 3.46 0.36 0.89"}, "host_atoms_displaced_over_1_Å_at_the_start": {}, "rise_in_the_cell's_pressure_on_insertion_GPa": 1.64, "estimated_change_at_a_relaxed_volume_eV": {"solution_energy": -0.05, "barrier": -0.08}, "at_the_top": {"neighbours": {"N": {"count": 5, "shortest_Å": 2.19, "mean_Å": 2.38}, "Si": {"count": 5, "shortest_Å": 2.76, "mean_Å": 2.99}, "W": {"count": 3, "shortest_Å": 2.88, "mean_Å": 3.5}}, "charge_e": 1.99, "volume_Å³": 13.5, "moment_μB": 0.0, "atoms_near": "N 1.71 -1.12 -0.79; N -1.08 0.97 -1.69; N 0.79 0.03 2.18; N -2.22 0.26 0.83; Si -2.21 1.60 -0.41; N 2.47 1.31 -0.07; Si 2.39 0.31 -1.55; W -1.23 0.27 2.59; Si 2.46 0.55 1.53; N -1.16 2.83 0.15; Si -1.31 -0.28 -2.86; Si 1.22 -2.21 -1.98; N -1.20 -3.01 -0.07; N -0.06 -1.67 -3.04; N 0.98 3.00 1.66"}, "moving_most_across_the_top": "the guest", "at_the_end": {"neighbours": {"N": {"count": 6, "shortest_Å": 2.2, "mean_Å": 2.49}, "Si": {"count": 3, "shortest_Å": 2.76, "mean_Å": 3.03}, "W": {"count": 7, "shortest_Å": 3.01, "mean_Å": 3.26}}, "charge_e": 1.88, "volume_Å³": 13.1, "moment_μB": 0.0}, "jump_Å": 3.55, "neighbours_left_behind": 12, "other_atoms_that_moved_over_1_Å": ["Si 1.5"], "band": [[0.0, 0.0], [0.3, 0.17], [1.3, 1.36], [2.3, 0.31], [2.6, 0.65], [2.6, -0.13], [2.6, -0.47], [2.6, -0.14], [2.8, 0.09], [3.4, 0.32], [3.5, 0.11]], "band's_warnings": ["neb_end_point"], "other_bands'_tops_eV": ["1.36", "1.36", "2.46 (unfinished)"], "moved_with_spin": false, "rise_in_the_cell's_pressure_from_start_to_top_GPa": 0.97}, "notes_on_the_results": {"doubts": ["Between its ends the band dips 0.5 eV below both, so the barrier isn't that of leaving the lowest state on the way."]}}, {"cell": 2, "solution_energy_eV": {"r²SCAN": -2.85, "PBEsol": -2.83, "RPBE": -2.2}, "barrier_eV": {"r²SCAN": 0.61, "PBEsol": 0.62, "RPBE": 0.58}, "top_over_the_element_eV": {"r²SCAN": -2.24, "PBEsol": -2.22, "RPBE": -1.61}, "end_over_start_eV": {"r²SCAN": -0.29, "PBEsol": -0.32, "RPBE": -0.27}, "log10_of_the_hop's_rate_per_s": {"100 °C": {"r²SCAN": 4.6, "PBEsol": 4.6, "RPBE": 5.0, "spread": 0.4}, "400 °C": {"r²SCAN": 8.6, "PBEsol": 8.5, "RPBE": 8.8, "spread": 0.3}}, "host_settled_by_eV": {"r²SCAN": 0.11}, "in_r²SCAN": {"start's_distance_from_the_void_Å": 0.4, "at_the_start": {"neighbours": {"N": {"count": 6, "shortest_Å": 2.29, "mean_Å": 2.46}, "Si": {"count": 4, "shortest_Å": 2.89, "mean_Å": 3.01}, "W": {"count": 6, "shortest_Å": 3.0, "mean_Å": 3.48}}, "charge_e": null, "moment_μB": 0.0, "atoms_near": "N -0.29 2.24 0.38; N 1.57 -0.28 -1.66; N -1.51 -1.06 1.70; N 0.60 -2.47 0.02; N -1.12 -1.57 -1.70; N -2.32 0.74 -0.85; Si -2.02 2.06 0.17; Si -1.93 -0.17 -2.24; Si 1.75 -2.01 -1.30; W -1.57 -2.55 0.16; W 0.43 -2.19 2.04; Si 0.64 3.06 -0.85; N -2.46 1.73 1.82; N -0.95 0.81 -3.30; N 1.00 -0.57 3.34; N 2.31 2.60 -0.70; Si -2.78 0.08 2.27; W 2.76 -0.45 2.26"}, "host_atoms_displaced_over_1_Å_at_the_start": {}, "rise_in_the_cell's_pressure_on_insertion_GPa": 1.3, "estimated_change_at_a_relaxed_volume_eV": {"solution_energy": -0.05, "barrier": 0.01}, "at_the_top": {"neighbours": {"N": {"count": 8, "shortest_Å": 2.2, "mean_Å": 2.73}, "Si": {"count": 3, "shortest_Å": 2.86, "mean_Å": 3.16}, "W": {"count": 6, "shortest_Å": 2.87, "mean_Å": 3.34}}, "charge_e": null, "moment_μB": 0.0, "atoms_near": "N -0.40 2.07 -0.60; N -1.63 -1.45 0.85; N 0.81 -0.78 2.30; Si -2.11 1.76 -0.78; W 0.34 -2.60 1.16; N -2.37 1.34 0.90; N 0.54 -2.72 -0.88; N 1.45 -0.47 -2.48; N -2.41 0.42 -1.76; N 1.23 2.25 1.66; W 2.72 -0.79 1.38; Si -2.88 -0.26 1.41; W -1.57 -2.74 -0.82; W 2.67 1.92 0.34; Si 0.56 2.82 -1.81; Si 1.63 -2.19 -2.16; N -1.16 -1.92 -2.71"}, "moving_most_across_the_top": "the guest", "at_the_end": {"neighbours": {"N": {"count": 5, "shortest_Å": 2.22, "mean_Å": 2.34}, "Si": {"count": 2, "shortest_Å": 2.86, "mean_Å": 2.88}, "W": {"count": 8, "shortest_Å": 2.98, "mean_Å": 3.37}}, "charge_e": null, "moment_μB": 0.0}, "jump_Å": 2.23, "neighbours_left_behind": 9, "other_atoms_that_moved_over_1_Å": [], "band": [[0.0, 0.0], [0.2, 0.13], [0.6, 0.4], [0.9, 0.58], [1.4, 0.24], [1.9, -0.21], [2.2, -0.35]], "other_bands'_tops_eV": ["0.58", "0.58", "3.64 (unfinished)", "3.67 (unfinished)"], "moved_with_spin": false, "rise_in_the_cell's_pressure_from_start_to_top_GPa": -0.24}}, {"cell": 2, "solution_energy_eV": {"r²SCAN": -2.99, "PBEsol": -3.28, "RPBE": -2.48}, "barrier_eV": {"r²SCAN": 2.09, "PBEsol": 2.09, "RPBE": 1.87}, "top_over_the_element_eV": {"r²SCAN": -0.9, "PBEsol": -1.19, "RPBE": -0.61}, "end_over_start_eV": {"r²SCAN": 1.84, "PBEsol": 1.68, "RPBE": 1.56}, "log10_of_the_hop's_rate_per_s": {"100 °C": {"r²SCAN": -15.3, "PBEsol": -15.4, "RPBE": -12.4, "spread": 3.0}, "400 °C": {"r²SCAN": -2.5, "PBEsol": -2.5, "RPBE": -0.9, "spread": 1.6}}, "host_settled_by_eV": {"r²SCAN": 0.11}, "in_r²SCAN": {"start's_distance_from_the_void_Å": 1.1, "at_the_start": {"neighbours": {"N": {"count": 5, "shortest_Å": 2.23, "mean_Å": 2.35}, "Si": {"count": 1, "shortest_Å": 2.85, "mean_Å": 2.85}, "W": {"count": 9, "shortest_Å": 3.05, "mean_Å": 3.3}}, "charge_e": 1.87, "volume_Å³": 12.6, "moment_μB": 0.0, "atoms_near": "N -1.93 0.10 -1.12; N 0.45 0.65 2.12; N 0.30 -1.78 -1.43; N 2.33 -0.15 -0.29; N -1.73 -1.07 1.66; Si 0.24 2.83 0.20; W -1.89 -1.67 -1.71; N 0.81 0.82 -2.85; W 0.07 -1.23 2.84; W 2.59 1.62 0.50; W -1.97 2.17 -1.06; W 2.28 -2.04 -0.95; W -3.06 0.47 1.17; N -1.68 -2.89 -0.20; W -1.24 1.64 2.81; W 0.41 -1.08 -3.36"}, "host_atoms_displaced_over_1_Å_at_the_start": {}, "rise_in_the_cell's_pressure_on_insertion_GPa": 1.35, "estimated_change_at_a_relaxed_volume_eV": {"solution_energy": -0.06, "barrier": -0.04}, "at_the_top": {"neighbours": {"N": {"count": 6, "shortest_Å": 2.15, "mean_Å": 2.58}, "Si": {"count": 2, "shortest_Å": 2.61, "mean_Å": 2.69}, "W": {"count": 6, "shortest_Å": 2.94, "mean_Å": 3.39}}, "charge_e": 1.91, "volume_Å³": 13.8, "moment_μB": 0.0, "atoms_near": "N -0.89 -1.95 0.10; N -0.89 0.16 -2.15; N 1.43 1.56 -1.48; Si 1.66 1.56 1.28; N -2.57 -0.19 0.43; Si 0.80 0.42 -2.61; N 1.70 -0.97 -2.03; W -2.31 -1.31 -1.27; N -1.35 2.59 -0.61; W 0.33 3.02 -0.39; W -2.04 -1.45 1.96; N 1.55 -1.09 2.71; N 0.77 1.68 2.80"}, "moving_most_across_the_top": "the guest", "at_the_end": {"neighbours": {"N": {"count": 5, "shortest_Å": 2.18, "mean_Å": 2.44}, "Si": {"count": 3, "shortest_Å": 2.86, "mean_Å": 3.07}, "W": {"count": 6, "shortest_Å": 2.99, "mean_Å": 3.31}}, "charge_e": 1.93, "volume_Å³": 13.2, "moment_μB": 0.0}, "jump_Å": 3.75, "neighbours_left_behind": 10, "other_atoms_that_moved_over_1_Å": ["W 2.4"], "band": [[0.0, 0.0], [0.1, 0.41], [0.3, 1.52], [0.4, 2.1], [0.3, 1.33], [0.2, 1.11], [0.4, 0.76], [1.3, 1.68], [2.2, 2.15], [3.0, 2.07], [3.8, 1.8]], "other_bands'_tops_eV": ["2.16", "2.66 (unfinished)", "2.66 (unfinished)"], "moved_with_spin": false, "rise_in_the_cell's_pressure_from_start_to_top_GPa": 0.54}}, {"cell": 3, "solution_energy_eV": {"r²SCAN": -4.48, "PBEsol": -4.41, "RPBE": -3.34}, "barrier_eV": {"r²SCAN": 3.41, "PBEsol": 3.09, "RPBE": 2.88}, "top_over_the_element_eV": {"r²SCAN": -1.08, "PBEsol": -1.32, "RPBE": -0.46}, "end_over_start_eV": {"r²SCAN": 3.26, "PBEsol": 2.74, "RPBE": 2.72}, "log10_of_the_hop's_rate_per_s": {"100 °C": {"r²SCAN": -33.1, "PBEsol": -28.8, "RPBE": -26.0, "spread": 7.1}, "400 °C": {"r²SCAN": -12.4, "PBEsol": -10.0, "RPBE": -8.4, "spread": 4.0}}, "host_settled_in_another_run_by_eV": {"r²SCAN": 0.83}, "in_r²SCAN": {"start's_distance_from_the_void_Å": 1.1, "at_the_start": {"neighbours": {"N": {"count": 7, "shortest_Å": 2.26, "mean_Å": 2.49}, "Si": {"count": 1, "shortest_Å": 2.95, "mean_Å": 2.95}, "W": {"count": 8, "shortest_Å": 3.21, "mean_Å": 3.46}}, "charge_e": 2.09, "volume_Å³": 13.0, "moment_μB": 0.0, "atoms_near": "N -2.18 0.30 -0.52; N -1.26 -2.02 0.34; N 1.63 -1.18 -1.32; N 1.86 -0.32 1.51; N 0.23 1.10 -2.16; N 1.74 2.09 -0.05; N -0.95 2.52 0.64; Si 2.17 1.37 1.46; W -1.50 2.48 -1.37; W 2.76 -1.64 0.18; N -2.06 -0.10 2.47; N -0.97 -1.61 -2.65; W -2.46 -1.71 -1.34; W 0.83 -0.81 -3.21; W -3.23 -0.88 1.13; W -0.63 -2.83 2.04; N 1.17 2.33 2.45; W 1.43 2.75 -1.82"}, "host_atoms_displaced_over_1_Å_at_the_start": {}, "rise_in_the_cell's_pressure_on_insertion_GPa": -0.73, "estimated_change_at_a_relaxed_volume_eV": {"solution_energy": 0.01, "barrier": -0.05}, "at_the_top": {"neighbours": {"N": {"count": 5, "shortest_Å": 2.17, "mean_Å": 2.45}, "Si": {"count": 1, "shortest_Å": 2.98, "mean_Å": 2.98}, "W": {"count": 9, "shortest_Å": 2.88, "mean_Å": 3.25}}, "charge_e": 1.86, "volume_Å³": 13.1, "moment_μB": 0.0, "atoms_near": "N 1.43 1.36 -0.90; N -1.97 0.20 0.90; N 1.97 -1.24 0.32; N -1.32 0.71 -1.99; W 2.64 0.51 1.05; Si -0.92 -2.83 -0.04; W -0.81 -1.25 -2.63; N 1.36 1.91 1.94; W -1.31 -0.30 2.76; N 0.29 -1.54 2.68; W -2.99 0.56 -0.83; W 0.35 1.54 -2.82; W 1.38 -2.86 -0.74; N 0.97 -1.99 -2.46; W 1.24 0.35 3.14; W -2.93 -1.65 0.95; N -2.55 2.52 -0.05"}, "moving_most_across_the_top": "W, 3.0 Å from the guest", "at_the_end": {"neighbours": {"N": {"count": 5, "shortest_Å": 2.19, "mean_Å": 2.35}, "Si": {"count": 1, "shortest_Å": 2.79, "mean_Å": 2.79}, "W": {"count": 9, "shortest_Å": 2.94, "mean_Å": 3.26}}, "charge_e": 1.82, "volume_Å³": 12.7, "moment_μB": 0.0}, "jump_Å": 2.75, "neighbours_left_behind": 9, "other_atoms_that_moved_over_1_Å": [], "band": [[0.0, 0.0], [0.2, 0.16], [0.3, 0.16], [0.3, 0.38], [0.5, 0.8], [0.9, 1.53], [1.6, 2.89], [2.1, 3.21], [2.4, 3.38], [2.6, 3.26], [2.8, 3.23]], "other_bands'_tops_eV": ["3.45", "3.08 (to no well)", "3.71 (unfinished)"], "proposed_paths_that_gave_no_band": 1, "moved_with_spin": false, "rise_in_the_cell's_pressure_from_start_to_top_GPa": 1.46}}, {"cell": 3, "solution_energy_eV": {"r²SCAN": -3.07, "PBEsol": -3.14, "RPBE": -2.46}, "barrier_eV": {"r²SCAN": 3.0, "PBEsol": 3.02, "RPBE": 2.41}, "top_over_the_element_eV": {"r²SCAN": -0.07, "PBEsol": -0.13, "RPBE": -0.05}, "end_over_start_eV": {"r²SCAN": 2.21, "PBEsol": 1.91, "RPBE": 1.76}, "log10_of_the_hop's_rate_per_s": {"100 °C": {"r²SCAN": -27.6, "PBEsol": -27.9, "RPBE": -19.6, "spread": 8.3}, "400 °C": {"r²SCAN": -9.3, "PBEsol": -9.4, "RPBE": -4.9, "spread": 4.5}}, "in_r²SCAN": {"start's_distance_from_the_void_Å": 2.0, "at_the_start": {"neighbours": {"N": {"count": 8, "shortest_Å": 2.28, "mean_Å": 2.58}, "Si": {"count": 4, "shortest_Å": 2.82, "mean_Å": 3.07}, "W": {"count": 6, "shortest_Å": 3.25, "mean_Å": 3.5}}, "charge_e": 2.06, "volume_Å³": 13.2, "moment_μB": 0.0, "atoms_near": "N -0.27 0.70 -2.16; N 0.52 2.09 0.81; N -1.77 -1.46 -0.60; N 0.79 -2.17 -1.12; N -1.21 0.54 2.32; N 1.15 -0.04 2.47; Si 0.26 1.45 2.40; N 0.07 -2.39 1.51; N 2.58 -1.15 0.47; Si 1.44 -2.47 0.44; Si -0.85 -2.53 -1.63; W -2.18 -0.16 -2.41; W -2.04 -2.28 1.28; W -0.48 -1.22 3.11; W -0.22 3.32 -0.80; Si 0.87 0.20 -3.33; N -2.01 2.80 -0.46; Si 2.70 -0.75 2.18"}, "host_atoms_displaced_over_1_Å_at_the_start": {}, "rise_in_the_cell's_pressure_on_insertion_GPa": 1.13, "estimated_change_at_a_relaxed_volume_eV": {"solution_energy": -0.02, "barrier": -0.31}, "at_the_top": {"neighbours": {"N": {"count": 5, "shortest_Å": 2.16, "mean_Å": 2.51}, "Si": {"count": 3, "shortest_Å": 3.12, "mean_Å": 3.19}, "W": {"count": 7, "shortest_Å": 2.96, "mean_Å": 3.38}}, "charge_e": 1.97, "volume_Å³": 13.9, "moment_μB": 0.0, "cell's_moment_μB": 0.3, "atoms_near": "N 1.66 0.27 1.35; N 0.56 -1.02 -1.88; N -0.41 2.33 -0.44; N -0.87 -2.71 -0.02; N -0.36 -1.04 2.73; W -2.96 0.07 0.07; W -1.39 -1.75 -2.02; Si 1.21 -0.34 2.85; Si -1.96 -0.38 2.45; N 0.75 1.66 -2.61; N 2.84 1.36 -1.00; W 1.40 2.77 -1.14; Si -2.32 0.54 -2.30; W -0.22 0.33 -3.44; W -2.31 2.60 -0.40"}, "moving_most_across_the_top": "N, 2.4 Å from the guest", "at_the_end": {"neighbours": {"N": {"count": 5, "shortest_Å": 2.21, "mean_Å": 2.5}, "Si": {"count": 1, "shortest_Å": 3.09, "mean_Å": 3.09}, "W": {"count": 8, "shortest_Å": 2.94, "mean_Å": 3.33}}, "charge_e": 1.91, "volume_Å³": 14.1, "moment_μB": 0.0, "cell's_moment_μB": 0.2}, "jump_Å": 2.42, "neighbours_left_behind": 13, "other_atoms_that_moved_over_1_Å": ["N 2.3", "W 1.8", "W 1.1"], "band": [[0.0, 0.0], [0.1, 0.16], [0.2, 0.14], [0.8, 0.49], [1.1, 2.51], [1.2, 2.61], [1.2, 2.86], [1.6, 2.78], [1.9, 2.98], [2.3, 2.57], [2.4, 2.17]], "other_bands'_tops_eV": ["3.30", "4.28 (unfinished)"], "moved_with_spin": false, "rise_in_the_cell's_pressure_from_start_to_top_GPa": 3.12}}], "run_times": ["a search for paths on the learned potential PET-MAD-S 1.6 (113 atoms): 5,267 s on 16 vCPUs (AMD EPYC).", "r²SCAN relaxations and elastic bands in our DFT code, for a guest in a void, 16 runs (113 atoms): 25 to 145 s each on one H100.", "searches for saddles and their ends with a learned potential, and not DFT, 8 runs (113 atoms): 24 to 112 s each on one shared H100.", "searches for lower electronic states, and single points in r²SCAN, PBEsol and RPBE, in our DFT code, 10 runs (112 to 113 atoms): 28 to 129 s each on one H100.", "a search for paths on the learned potential PET-MAD-S 1.6, 3 runs (113 atoms): 1,791 to 3,010 s each on 4 vCPUs (AMD EPYC).", "r²SCAN relaxation of an element's crystal in our DFT code (2 atoms): 22 s on 8 vCPUs (AMD EPYC).", "PBEsol relaxation of an element's crystal in our DFT code (2 atoms): 14 s on 8 vCPUs (AMD EPYC).", "RPBE relaxation of an element's crystal in our DFT code (2 atoms): 13 s on 8 vCPUs (AMD EPYC).", "searches for lower electronic states, and single points in r²SCAN, PBEsol and RPBE, in our DFT code, 2 runs (112 atoms): 36 to 47 s each on one H200."]}